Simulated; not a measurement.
{"formula": "Tl6TeO6", "space_group": "R-3", "property": "effective masses", "method": {"name": "r²SCAN without spin–orbit coupling or phonons, as the bare bands' conductivity masses, averaged over each edge's carriers at 300 K", "program": "The DFT code and BoltzTraP2 26.3.1", "known_error": "In our tests against HSE06 with spin–orbit coupling, r²SCAN's mean masses were 8% off for the electrons of 12 semiconductors and 13% off for the holes of nine, which were mostly too light."}, "notes": ["A carrier's mass is the harmonic mean over directions.", "The distance to the next band is the least at one k-point, among the states within 0.1 eV of the edge.", "Spin–orbit coupling on its heavy atoms can change the masses markedly.", "Coordinates of k are in the reciprocal axes of the conventional cell.", "The remaining notes are on the crystal's structure and ground state.", "The gap in r²SCAN is typically 20 to 30% too narrow, by our tests."], "caution": "The crystal's structure or ground state is in some doubt; see the notes after the results.", "structure": {"cell": {"a": 9.647, "c": 9.426}, "sites": [["Tl", "18f", 0.0507, 0.2364, 0.6707], ["Te", "3a", 0, 0, 0], ["O", "18f", 0.1657, 0.1654, 0.8809]], "relaxed_in": "r²SCAN", "starting_structure": "a calculated one from the Materials Project"}, "values": {"electron_mass_mₑ": 0.81, "electron_masses_by_direction_mₑ": {"in the ab plane": 0.88, "along c": 0.69}, "electron_density_of_states_mass_mₑ": 2.6, "effective_density_of_conduction_states_at_300_K_per_cm3": 1.1e+20, "conduction_bottom_at": "near k = (0.42, −0.02, 0.48)", "distance_to_the_next_conduction_band_eV": 0.72, "hole_mass_mₑ": 1.9, "hole_masses_by_direction_mₑ": {"in the ab plane": 2.4, "along c": 1.4}, "hole_density_of_states_mass_mₑ": 6.1, "effective_density_of_valence_states_at_300_K_per_cm3": 3.8e+20, "valence_top_at": "near k = (0.18, 0.1, 0.52)", "distance_to_the_next_valence_band_eV": 0.0}, "ground_state": {"method": "r²SCAN", "program": "dft", "energy_above_hull_meV_per_atom": 0, "magnetic_order": "none"}, "notes_on_the_results": {"notes": ["The remaining notes are on the crystal's structure and ground state.", "The crystal's relaxation moved far from the starting structure."]}, "run_times": {"this_property": ["r²SCAN single point with band energies, 3 runs (13 atoms, 54 k-points): from 7 s (bands at 2 k-points) to 15 s (bands at 46 k-points) on 4 vCPUs (AMD EPYC), summing to 34 s.", "r²SCAN single point with band energies, 4 runs (13 atoms, 54 k-points): from 12 s (bands at 260 k-points) to 15 s (bands at 320 k-points) on 16 vCPUs (AMD EPYC), summing to 55 s.", "BoltzTraP2, band interpolation and Boltzmann transport (13 atoms, 4 bands, 576 irreducible k-points): 30 s on 4 vCPUs (AMD EPYC).", "Together these used 19 vCPU-minutes."]}}